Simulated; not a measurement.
{"formula": "Cs2TlCrBr6", "space_group": "Fm-3m", "property": "refractive index and optical absorption", "method": {"name": "r²SCAN+U+rVV10 by independent particles, moved to HSE06's gap, without excitons, local fields, phonons or spin–orbit coupling", "program": "dft", "known_error": "We have no test on magnets, and in our tests on 54 other crystals with direct gaps over 1.2 eV, it missed the refractive index measured below the gap by 3% on average."}, "notes": ["Spin–orbit coupling, which is left out, narrows the band gap by an estimated 0.13 eV, and may move the onsets by as much.", "The onsets share the error of HSE06's gap. In our tests on 44 magnetic insulators of 3d metals, HSE06 missed the measured gap, mostly an edge of absorption, by 0.7 eV on average, and was usually too wide.", "The remaining notes are on the crystal's structure and ground state.", "In our tests on five chlorides and bromides, the gap in r²SCAN with a U was up to 1.5 eV too narrow.", "With spin–orbit coupling a gap in r²SCAN+U+rVV10 is usually too narrow, so it needn't be nearer the real one than the gap without.", "r²SCAN+U+rVV10 can choose the wrong magnetic order, or give one to a crystal that really has none."], "caution": "Some of these results are doubtful; see the notes after them.", "values": {"refractive_index_at_long_wavelengths": 2.08, "electronic_permittivity": 4.33, "refractive_index_at_589_nm": 2.34, "abbe_number": null, "onset_of_direct_absorption_at_1_per_μm_eV": 2.55, "onset_above_band_gap_eV": 0.0, "onset_of_direct_absorption_at_10_per_μm_eV": 2.64, "direct_absorption_at_589_nm_per_μm": 0, "efficiency_of_an_ideal_solar_cell_0.5_μm_thick_by_direct_absorption_percent": 11.5}, "structure": {"cell": {"a": 11.178}, "sites": [["Cs", "8c", 0.25, 0.25, 0.25], ["Tl", "4a", 0, 0, 0], ["Cr", "4b", 0.5, 0.5, 0.5], ["Br", "24e", 0.2747, 0, 0]], "relaxed_in": "r²SCAN+U+rVV10 (U = 1 eV on Cr)", "starting_structure": "a calculated one from the Alexandria database"}, "ground_state": {"method": "r²SCAN+U+rVV10", "program": "dft", "energy_above_hull_meV_per_atom": 21, "magnetic_order": "antiferromagnetic"}, "notes_on_the_results": {"notes": ["Every transition is moved up by 0.61 eV, which makes the least direct gap 2.55 eV, as in HSE06. That is also its band gap.", "The transition across r²SCAN+U+rVV10's least direct gap is allowed: its Kane energy 2|p|²/m is 1.57 eV, as a mean over polarisations.", "Some polarisation reaches 1 per μm at 2.55 eV, and at 2.71 eV all of them do, a spread of 0.16 eV.", "Up to 10 eV, the mean ε₂, smoothed by 0.1 eV, has 5 peaks, of which the lowest in energy and the most prominent are 6.7 at 2.9 eV, 3.6 at 5.2 eV, 3.0 at 6.7 eV and 3.9 at 8.3 eV.", "The mean index rises by 0.6533 from 656 to 486 nm, for an Abbe number of 2.1, which doesn't count, since the crystal absorbs at or near those wavelengths.", "Sunlight (AM1.5G) offers 5.6 mA/cm² above the band gap of 2.55 eV, of which a film 500 nm thick on a mirror, with no reflection at its front, absorbs 5.6. With only the radiative loss of a perfect absorber with that gap, a film's efficiency would be 11.5%.", "In a magnet one shift for all transitions is crude, and those within an ion's own shell, which colour many such crystals, are missing. Its magnetic order, with its orbitals, has less symmetry than the given structure, and so adds to any difference between polarisations. Domains, or warmth, would average that part out. If p, d or f levels of Tl form a band edge, spin–orbit coupling mixes them, which can shrink the spread between polarisations.", "The order of its spins splits polarisations that the given structure makes alike, so the spread of the onsets is unsure, and the birefringence may owe something to that order."]}, "run_times": {"this_property": ["HSE06 single point with band energies (20 atoms, 16 k-points, bands at 3 k-points, spin-polarised): 75 s on 16 vCPUs (Intel Xeon).", "r²SCAN+U+rVV10 single point with independent-particle optics (20 atoms, 64 k-points, 216 bands, k·p interpolation between the k-points, spin-polarised): 1.7 min on 16 vCPUs (Intel Xeon).", "r²SCAN+U+rVV10 single point with independent-particle optics (20 atoms, 64 k-points, 1 k-point for the optics, 51 empty bands, spin-polarised): 47 s on 16 vCPUs (Intel Xeon).", "Together these used 59 vCPU-minutes."]}}